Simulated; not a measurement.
{"formula": "Sb2AsSe", "space_group": "Cm", "property": "surface energy and work function", "of": {"face": "(0 0 1)", "terminations": ["half a plane of Se, with Sb at 0.58 Å beneath it as cut", "half a plane of Se, with As at 2.09 Å beneath it as cut"]}, "method": {"name": "r²SCAN+rVV10 on a slab", "program": "dft"}, "notes": ["The cut leaves half of one plane on each side, and a face that ends in a whole plane can have very different values.", "The slab's two sides differ, so its energy and stress are their means, and any pair of numbers is in the order of the terminations.", "The slab is bare and stoichiometric. A learned potential (PET-OMat) chose its cut and starting positions, from which r²SCAN+rVV10 relaxed it, with its middle held.", "The values leave out spin–orbit coupling."], "caution": "Some of these results are doubtful; see the notes after them.", "structure": {"cell": {"a": 11.956, "b": 3.894, "c": 4.493, "beta": 94.84}, "sites": [["Sb", "2a", 0, 0, 0], ["Sb", "2a", 0.2555, 0, 0.3739], ["As", "2a", 0.4813, 0, 0.4033], ["Se", "2a", 0.7648, 0, 0.8702]], "relaxed_in": "r²SCAN+rVV10", "starting_structure": "a calculated one from the Alexandria database", "slab": {"atoms": 32, "thickness_A": 17.9, "surface_cell": {"a": 6.29, "b": 7.79, "gamma": 108.0}}}, "values": {"mean_surface_energy_J_per_m2": null, "work_function_eV": null}, "ground_state": {"method": "r²SCAN+rVV10", "program": "dft", "energy_above_hull_meV_per_atom": 118, "magnetic_order": "none"}, "notes_on_the_results": {"notes": ["More than 3.5 Å below the face, neighbouring atoms move 0.9 Å against each other as the slab relaxes, so it may no longer be a piece of this crystal. So its figures are unreliable, and none is given as a value.", "The cut breaks 10.7 Sb–Se (2.82 to 2.99 Å) bonds per nm², besides 8.6 Sb–As (3.31 Å) contacts, for the two new faces together."], "on_the_method": {"known_error": "None applies, since it gives no value."}}, "run_times": {"this_property": ["The learned potential PET-OMat, first guess at the structure, which DFT may not use (4 atoms): 8 s on 4 vCPUs (Intel Xeon).", "The learned potential PET-OMat, screening and relaxations of candidate slabs, 3 runs (at most 112 atoms): from 36 s (1 face) to 2.5 min (14 faces) on 16 vCPUs, summing to 4.3 min.", "r²SCAN+rVV10 relaxation in a fixed cell, 4 runs (cell with vacuum): from 17 s (12 atoms, 90 k-points, 6 steps) to 3.0 min (32 atoms, 30 k-points, 8 steps) on 16 vCPUs, summing to 6.0 min.", "r²SCAN+rVV10 single point, 7 runs: from 16 s (4 atoms, 1,862 k-points) to 2.8 min (32 atoms, 63 k-points, cell with vacuum) on 16 vCPUs, summing to 7.8 min.", "Together these used 4.8 vCPU-hours.", "These runs were for 4 cuts of its faces together."]}}